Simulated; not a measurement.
{"formula": "BaMnP", "space_group": "P4/nmm", "property": "magnetic moments under pressure", "method": {"name": "r²SCAN+rVV10, from cells of slightly less and more volume with the shape and atoms relaxed, at 0 K", "program": "dft", "known_error": "In our tests of r²SCAN on three strongly magnetic metals, the net moment's fall with pressure was within 12% of the measured one in two of them, but three times too small in YFe₂, and in 29 crystals whose d ln m/d ln V was 1 or more, another meta-GGA found no magnetic order in half, and typically differed by a factor of two in the rest."}, "notes": ["Its molecules, chains or layers are only weakly bound to one another, so the modulus, and any slope per GPa, is rough.", "The remaining notes are on the crystal's structure and ground state.", "r²SCAN+rVV10 can give a metal moments that are too large, or that the real one lacks, and can choose the wrong order.", "r²SCAN's large moments on Mn made several metals' volumes over 5% too large in our tests."], "structure": {"origin_choice": 2, "cell": {"a": 4.055, "c": 10.001}, "sites": [["Ba", "2c", 0.25, 0.25, 0.299], ["Mn", "2a", 0.75, 0.25, 0], ["P", "2c", 0.25, 0.25, 0.8627]], "relaxed_in": "r²SCAN+rVV10", "starting_structure": "a calculated one from the Alexandria database"}, "values": {"log_moment_slope_with_log_volume": 0.24, "hydrostatic_bulk_modulus_GPa": 31.6}, "ground_state": {"method": "r²SCAN+rVV10", "program": "dft", "energy_above_hull_meV_per_atom": 41, "magnetic_order": "antiferromagnetic"}, "notes_on_the_results": {"notes": ["With 2% less and more volume (steps of 0.02 in ln V), and the shape and atoms relaxed, in the same magnetic order, the pressure changes by +0.66 and −0.61 GPa, which is a bulk modulus of 31.6 GPa. Each 1% of volume changes a by 0.23% and c by 0.54%.", "The integral of the spin density's size, which is 1.46 μB per atom, changes by −0.49% when squeezed and by +0.45% when stretched, so d ln m/d ln V is 0.24."]}, "run_times": {"this_property": ["r²SCAN+rVV10 relaxation in a fixed cell, 5 runs (6 atoms, 576 k-points, spin-polarised): from 15 s (1 step) to 24 s (3 steps) on 16 vCPUs, summing to 1.7 min."]}}